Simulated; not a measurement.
{"material": "Hf0.5Zr0.5O2 with uncompensated vacancies on 1.56% of the O sites, as a (111) film at 0% biaxial strain", "wanted": "its permittivity, stiffness and piezoelectric constants", "series": ["Hf0.5Zr0.5O2 with n uncompensated anion vacancies, in a cell of 32 formula units, as a (111) film at 0% strain: the number n changes", "Fluorite oxides with 1 uncompensated anion vacancy, in a cell of 32 formula units, as a (111) film at 0% strain: the host changes", "Hf0.5Zr0.5O2 with 1 uncompensated anion vacancy, in a cell of 32 formula units, as a (111) film: the strain changes"], "method": "Plane-wave PAW DFT in our DFT code, at 0 K, in a neutral periodic cell of 32 formula units, Hf16Zr16O63, with a smooth cutoff centred at 570 eV (510 in HSE06). Structures were searched with the learned potential PET-MAD, and relaxed on the forces of r²SCAN+rVV10. The cations are in one fixed quasi-random arrangement. Vacancies and guest anions are on the lowest sites that a search of each stress-free phase found. The search for the tetragonal phase leans against forms in which Hf and Zr lose their eighth bond, so such a form can lie lower. The film is a bulk cell with no surfaces, whose plane is held at this strain from the same composition's stress-free polar phase (positive is tensile). It can stretch and shear out of that plane. The other phases are clamped to that plane, each in the lowest of the orientations that fit it best. One that wasn't found may last in an orientation that fits less well. Values in r²SCAN, PBEsol and LDA are each relaxed again in that functional, on its own lattice. Gaps are between the last filled and the first empty level on four k-points that include Γ, after a search for lower electronic states, and HSE06's are on the r²SCAN+rVV10 structures. Optical permittivities and Born charges are by perturbation theory, on k-points that our DFT code refines. The ions' harmonic response, the stiffness and the Berry phases are by finite differences on the k-point (¼, ¼, ¼).", "definitions": "Permittivities are relative and at fixed strain, stiffnesses are at fixed field, and piezoelectric constants are the proper ones. All are those of one domain, with no part from moving walls, hopping defects or a change of phase. Axes 1, 2 and 3 are x, y and z, which lie along or near each cell's a, b and c. In the polar phase a is the long axis, and c points along the polarisation as counted from the fluorite structure. The tetragonal phase has a cell like the fluorite's, and its fourfold axis is that of its largest shift, which is usually a. d33f is along the normal of the film, with the plane across it clamped. A mean is a third of the trace. Stiffnesses are the slopes of the stress in the strained state, and C13 is that of σ3. The effective polar frequency is that at which one vibration with all the Born charges' strength would give the ions' part of the permittivity. The shifts are means along axis 3, for a field or a strain along it, and linearity is tested only there. Coordinations are Hoppe's effective ones.", "known_errors": ["Mean errors of r²SCAN+rVV10 against measurements at room temperature, with marks that were set beforehand: monoclinic and polar fluorites' static permittivity, 17% on 4 values (mark 25%); bulk yttria-stabilised zirconia's static permittivity, 21% on 4 values (mark 20%) and 44% on 1 change with doping, which misses; doped tetragonal and cubic films' static permittivity, 41% on 6 values (mark 25%), which misses; yttria-stabilised zirconia's optical permittivity, 9% on 1 value (mark 10%).", "For HfO2 and its alloys alone, the sizes were off by these amounts: static permittivity −31 to +145% (8 values).", "For ZrO2 and its alloys alone, the sizes were off by these amounts: static permittivity −11 to +27% (6 values); optical permittivity +9% (1 value).", "Laboratories differ by up to about half on these permittivities. Stiffnesses, piezoelectric constants, strained films and uncompensated vacancies weren't checked against measurements.", "Against denser k-meshes, in one or two doped cells, the semilocal permittivities, stiffnesses and e33 moved by 0.2% at most, and the shears' e by under 2%, but the one k-point splits tetragonal HfO2's two equal principal values by up to 6%.", "In 16 polar cells VASP, along our DFT code's patterns of shifts, differed on average by 2.9% in the ions' part of ε33, 3.7% in e33 and 0.6% in C33.", "In 3 doped hafnias, the standard deviation between two or three quasi-random arrangements was 0 to 2% in the monoclinic phase's mean static permittivity, 1 to 5% in the polar one's, 18 to 39% in the tetragonal one's and 7 to 43% in e33.", "In 5 doped zirconias, the standard deviation between two or three quasi-random arrangements was 0 to 1% in the monoclinic phase's mean static permittivity, 1 to 10% in the polar one's, 2 to 7% in the tetragonal one's and 3 to 32% in e33."], "phases": {"polar orthorhombic (Pca2₁)": {"mean_static_permittivity": {"r²SCAN+rVV10": 22.9, "r²SCAN": 23.7, "PBEsol": 24.2, "LDA": 22.8}, "static_permittivity_normal_to_the_film": {"r²SCAN+rVV10": 23.2, "r²SCAN": 23.9, "PBEsol": 24.4, "LDA": 23.0}, "static_permittivity_11_22_33": {"r²SCAN+rVV10": [20.2, 24.8, 23.9], "r²SCAN": [20.7, 25.7, 24.6], "PBEsol": [21.4, 26.6, 24.7], "LDA": [20.3, 25.0, 23.1]}, "mean_optical_permittivity": {"r²SCAN+rVV10": 5.09, "r²SCAN": 5.07, "PBEsol": 5.55, "LDA": 5.56}, "e33_C_per_m2": {"r²SCAN+rVV10": -1.68, "r²SCAN": -1.51, "PBEsol": -1.6, "LDA": -1.79}, "e31_C_per_m2": {"r²SCAN+rVV10": -1.52, "r²SCAN": -1.76, "PBEsol": -1.45, "LDA": -1.17}, "e32_C_per_m2": {"r²SCAN+rVV10": -1.62, "r²SCAN": -1.62, "PBEsol": -1.55, "LDA": -1.5}, "e15_C_per_m2": {"r²SCAN+rVV10": -0.22, "r²SCAN": -0.27, "PBEsol": -0.22, "LDA": -0.15}, "e24_C_per_m2": {"r²SCAN+rVV10": 0.68, "r²SCAN": 0.68, "PBEsol": 0.73, "LDA": 0.74}, "d33f_pm_per_V": {"r²SCAN+rVV10": -2.5, "r²SCAN": -2.67, "PBEsol": -2.31, "LDA": -2.06}, "C11_C22_C33_GPa": {"r²SCAN+rVV10": [391, 396, 373], "r²SCAN": [370, 395, 379], "PBEsol": [376, 379, 359], "LDA": [411, 397, 367]}, "C23_C13_C12_GPa": {"r²SCAN+rVV10": [126, 114, 153], "r²SCAN": [126, 107, 143], "PBEsol": [124, 115, 150], "LDA": [132, 131, 170]}, "C44_C55_C66_GPa": {"r²SCAN+rVV10": [92, 94, 134], "r²SCAN": [91, 88, 129], "PBEsol": [86, 89, 127], "LDA": [91, 98, 137]}, "gap_eV": {"r²SCAN+rVV10": 1.78, "r²SCAN": 1.76, "PBEsol": 1.43, "LDA": 1.4, "HSE06": 2.41}, "lattice_constants_A": {"r²SCAN+rVV10": [5.249, 5.042, 5.055], "r²SCAN": [5.264, 5.054, 5.071], "PBEsol": [5.24, 5.037, 5.048], "LDA": [5.196, 5.0, 5.004]}, "what_explains_them_in_r²SCAN+rVV10": {"volume_per_cation_site_A3": 33.45, "density_g_per_cm3": 8.259, "by_element": {"Hf": {"coordination": 6.8, "bond_A": 2.133, "bader_charge_e": 2.73, "mean_born_charge_e": 5.29, "shift_against_O_pm_per_MV_per_cm": 0.73, "shift_against_O_pm_per_percent_of_strain": -1.16}, "Zr": {"coordination": 6.5, "bond_A": 2.143, "bader_charge_e": 2.61, "mean_born_charge_e": 5.21, "shift_against_O_pm_per_MV_per_cm": 0.8, "shift_against_O_pm_per_percent_of_strain": -1.26}, "O": {"coordination": 3.4, "bond_A": 2.137, "bader_charge_e": -1.36, "mean_born_charge_e": -2.67}}, "mean_stress_in_the_plane_GPa": 0.2, "anions'_mean_polar_shift_A": 0.295, "vacancies'_and_guest_anions'_sites": [{"what": "anion vacancy", "bonded_sites": ["Zr", "Zr", "Zr", "Zr"]}], "effective_polar_frequency_per_cm": 312, "ions'_part_of_the_permittivity_33": {"linear": 18.9, "between fields of ±1 MV/cm": 18.9}, "with_the_ions_clamped": {"e33_C_per_m2": 0.65, "C33_GPa": 429}, "ions'_part_of_e33_C_per_m2": {"linear": -2.32, "between strains of ±0.5%": -2.33}}}, "tetragonal (P4₂/nmc)": {"orientation": "It has its fourfold axis at about 55° to the film's normal.", "mean_static_permittivity": {"r²SCAN+rVV10": 60.5, "r²SCAN": 76.7, "PBEsol": 64.5, "LDA": 48.1}, "static_permittivity_normal_to_the_film": {"r²SCAN+rVV10": 66.1, "r²SCAN": 84.6, "PBEsol": 69.1, "LDA": 49.6}, "static_permittivity's_principal_values": {"r²SCAN+rVV10": [17.7, 71.1, 92.7], "r²SCAN": [17.7, 91.7, 120.7], "PBEsol": [18.9, 77.1, 97.3], "LDA": [19.2, 57.1, 68.0]}, "mean_optical_permittivity": {"r²SCAN+rVV10": 5.11, "r²SCAN": 5.08, "PBEsol": 5.6, "LDA": 5.64}, "gap_eV": {"r²SCAN+rVV10": 1.64, "r²SCAN": 1.65, "PBEsol": 1.3, "LDA": 1.23, "HSE06": 2.29}, "lattice_constants_A": {"r²SCAN+rVV10": [5.192, 5.059, 5.059], "r²SCAN": [5.214, 5.071, 5.071], "PBEsol": [5.177, 5.052, 5.053], "LDA": [5.12, 5.014, 5.014]}, "share_of_Hf_and_Zr_with_eight_bonds_of_those_that_vacancies_allow": {"r²SCAN+rVV10": 1.0, "r²SCAN": 1.0, "PBEsol": 1.0, "LDA": 1.0}, "what_explains_them_in_r²SCAN+rVV10": {"angles_deg": [89.7, 90.6, 90.4], "volume_per_cation_site_A3": 33.22, "density_g_per_cm3": 8.315, "by_element": {"Hf": {"coordination": 6.6, "bond_A": 2.139, "bader_charge_e": 2.74, "mean_born_charge_e": 5.36, "shift_against_O_pm_per_MV_per_cm": 3.23}, "Zr": {"coordination": 6.5, "bond_A": 2.153, "bader_charge_e": 2.62, "mean_born_charge_e": 5.27, "shift_against_O_pm_per_MV_per_cm": 2.91}, "O": {"coordination": 3.3, "bond_A": 2.145, "bader_charge_e": -1.36, "mean_born_charge_e": -2.7}}, "mean_stress_in_the_plane_GPa": -0.1, "anions'_mean_tetragonal_shift_along_a_b_c_A": [0.27, 0.0, 0.0], "vacancies'_and_guest_anions'_sites": [{"what": "anion vacancy", "bonded_sites": ["Zr", "Zr", "Zr", "Zr"]}], "effective_polar_frequency_per_cm": 178, "ions'_part_of_the_permittivity_33": {"linear": 76.8, "between fields of ±1 MV/cm": 75.9}}}, "monoclinic (P2₁/c)": {"orientation": "It has its long axis (when stress-free) at about 55° to the film's normal, its twofold axis at about 55° to the film's normal and the normal within its acute angle.", "mean_static_permittivity": {"r²SCAN+rVV10": 24.9, "r²SCAN": 25.5, "PBEsol": 24.9, "LDA": 23.3}, "static_permittivity_normal_to_the_film": {"r²SCAN+rVV10": 21.2, "r²SCAN": 21.5, "PBEsol": 21.7, "LDA": 20.8}, "static_permittivity's_principal_values": {"r²SCAN+rVV10": [16.0, 23.1, 35.4], "r²SCAN": [16.2, 23.8, 36.6], "PBEsol": [16.8, 23.5, 34.3], "LDA": [16.3, 22.2, 31.5]}, "mean_optical_permittivity": {"r²SCAN+rVV10": 4.88, "r²SCAN": 4.86, "PBEsol": 5.31, "LDA": 5.32}, "gap_eV": {"r²SCAN+rVV10": 1.78, "r²SCAN": 1.77, "PBEsol": 1.44, "LDA": 1.4, "HSE06": 2.42}, "lattice_constants_A": {"r²SCAN+rVV10": [5.07, 5.182, 5.392], "r²SCAN": [5.082, 5.193, 5.414], "PBEsol": [5.068, 5.177, 5.387], "LDA": [5.027, 5.14, 5.332]}, "what_explains_them_in_r²SCAN+rVV10": {"angles_deg": [84.9, 88.2, 90.4], "volume_per_cation_site_A3": 35.25, "density_g_per_cm3": 7.836, "by_element": {"Hf": {"coordination": 6.3, "bond_A": 2.118, "bader_charge_e": 2.73, "mean_born_charge_e": 5.28, "shift_against_O_pm_per_MV_per_cm": 0.51}, "Zr": {"coordination": 6.0, "bond_A": 2.127, "bader_charge_e": 2.61, "mean_born_charge_e": 5.18, "shift_against_O_pm_per_MV_per_cm": 0.5}, "O": {"coordination": 3.2, "bond_A": 2.126, "bader_charge_e": -1.36, "mean_born_charge_e": -2.66}}, "mean_stress_in_the_plane_GPa": 3.2, "vacancies'_and_guest_anions'_sites": [{"what": "anion vacancy", "bonded_sites": ["Zr", "Zr", "Zr", "Zr"]}], "effective_polar_frequency_per_cm": 290, "ions'_part_of_the_permittivity_33": {"linear": 12.6, "between fields of ±1 MV/cm": 12.6}}}}, "r²SCAN+rVV10_structure_of_the_polar_phase": {"cell_A": [[10.498, 0.006, 0.002], [-0.001, 10.085, 0.002], [-0.001, 0.006, 10.11]], "fractional_positions": {"Hf": "0.9842 0.9914 0.9998; 0.9841 0.9908 0.5002; 0.0170 0.7602 0.2510; 0.9841 0.4918 0.4991; 0.0164 0.2589 0.7504; 0.7338 0.7576 0.4996; 0.7335 0.2590 0.4996; 0.5160 0.7582 0.7493; 0.5161 0.7589 0.2500; 0.4837 0.4914 0.9990; 0.4840 0.4912 0.4999; 0.5156 0.2596 0.7492; 0.2660 0.9913 0.2500; 0.2337 0.7598 0.0006; 0.2346 0.7589 0.4997; 0.2336 0.2586 0.9991", "Zr": "0.0156 0.7578 0.7501; 0.9872 0.4912 0.0035; 0.0143 0.2591 0.2488; 0.7658 0.9913 0.7489; 0.7665 0.9907 0.2521; 0.7344 0.7576 0.0007; 0.7664 0.4910 0.7512; 0.7665 0.4928 0.2493; 0.7330 0.2569 0.9989; 0.4836 0.9907 0.9997; 0.4846 0.9909 0.5005; 0.5156 0.2585 0.2504; 0.2653 0.9912 0.7501; 0.2655 0.4917 0.7499; 0.2660 0.4926 0.2499; 0.2334 0.2581 0.4994", "O": "0.8669 0.8565 0.8756; 0.8830 0.8545 0.6238; 0.8681 0.8539 0.3758; 0.8842 0.8550 0.1250; 0.9342 0.5885 0.8154; 0.8162 0.5879 0.5656; 0.9359 0.5907 0.3193; 0.8166 0.5853 0.0662; 0.8690 0.3544 0.8802; 0.8832 0.3534 0.6235; 0.8665 0.3527 0.3679; 0.9344 0.0897 0.8188; 0.8159 0.0887 0.5657; 0.9360 0.0873 0.3193; 0.8186 0.0920 0.0721; 0.6161 0.8933 0.8743; 0.6333 0.8925 0.6246; 0.6167 0.8937 0.3752; 0.6331 0.8937 0.1250; 0.6840 0.6607 0.8177; 0.5667 0.6595 0.5687; 0.6854 0.6644 0.3175; 0.5663 0.6583 0.0704; 0.6155 0.3948 0.8745; 0.6330 0.3941 0.6245; 0.6167 0.3949 0.3759; 0.6374 0.3921 0.1246; 0.6840 0.1616 0.8153; 0.5664 0.1613 0.5683; 0.6840 0.1602 0.3204; 0.5649 0.1593 0.0684; 0.3667 0.8537 0.8743; 0.3832 0.8532 0.6244; 0.3668 0.8545 0.3742; 0.3821 0.8542 0.1250; 0.4353 0.5890 0.8188; 0.3167 0.5893 0.5669; 0.4358 0.5896 0.3186; 0.3162 0.5896 0.0663; 0.3673 0.3542 0.8745; 0.3840 0.3551 0.6242; 0.3669 0.3563 0.3745; 0.3842 0.3560 0.1232; 0.4347 0.0892 0.8164; 0.3155 0.0882 0.5669; 0.4340 0.0881 0.3171; 0.3140 0.0892 0.0679; 0.1167 0.8950 0.8760; 0.1332 0.8935 0.6240; 0.1178 0.8957 0.3752; 0.1328 0.8974 0.1252; 0.1848 0.6612 0.8203; 0.0676 0.6589 0.5673; 0.1853 0.6629 0.3180; 0.0669 0.6636 0.0706; 0.1179 0.3934 0.8739; 0.1317 0.3944 0.6241; 0.1158 0.3955 0.3745; 0.1331 0.3938 0.1242; 0.1845 0.1615 0.8179; 0.0658 0.1590 0.5702; 0.1851 0.1615 0.3158; 0.0632 0.1635 0.0640"}}, "notes_on_the_results": {"doubts": ["In every method the monoclinic cell lies 28 to 33% of the way from the pure phase to the tetragonal phase, so its permittivity can be far from an undistorted one's."]}, "run_times": ["one phase's search with PET-MAD, and its r²SCAN+rVV10 relaxations in our DFT code, 3 runs (96 atoms): 60 to 85 s each on 4 vCPUs (AMD EPYC).", "r²SCAN+rVV10 single points in our DFT code with a vacancy on each distinct site, and relaxations with steps from PET-MAD, 3 runs (95 atoms): 2,532 to 3,809 s each on 4 vCPUs (AMD EPYC).", "one phase's r²SCAN+rVV10 relaxations in our DFT code as a clamped film, with starts and steps from PET-MAD, 3 runs (95 atoms): 221 to 1,215 s each on 8 vCPUs (AMD EPYC, Intel Xeon).", "r²SCAN+rVV10 relaxations and responses to fields and strains, for 3 phases, in our DFT code (95 atoms): 5,350 s on 16 vCPUs (Intel Xeon).", "the phases relaxed again in r²SCAN, in our DFT code, with steps from PET-MAD (95 atoms): 424 s on 8 vCPUs (AMD EPYC).", "r²SCAN relaxations and responses to fields and strains, for 3 phases, in our DFT code (95 atoms): 4,679 s on 16 vCPUs (Intel Xeon).", "the phases relaxed again in PBEsol, in our DFT code, with steps from PET-MAD (95 atoms): 311 s on 8 vCPUs (AMD EPYC).", "PBEsol relaxations and responses to fields and strains, for 3 phases, in our DFT code (95 atoms): 1,754 s on 16 vCPUs (Intel Xeon).", "the phases relaxed again in LDA, in our DFT code, with steps from PET-MAD (95 atoms): 345 s on 8 vCPUs (AMD EPYC).", "LDA relaxations and responses to fields and strains, for 3 phases, in our DFT code (95 atoms): 1,630 s on 16 vCPUs (Intel Xeon).", "HSE06 single points in our DFT code, with a search for lower electronic states (95 atoms): 873 s on 16 vCPUs (AMD EPYC)."]}